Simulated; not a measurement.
{"formula": "CoPt3", "space_group": "P6_3/mmc", "property": "magnetic ground state among collinear orders", "method": {"name": "r²SCAN", "program": "dft", "known_error": "On metals of V to Ni other than oxides and halides in our tests, it told rightly whether a magnet has a net moment or is an antiferromagnet in 82 of 96, made strong magnets' net moments 14% too large on average, and gave moments to 13 of 22 that have no magnetic order. Its competing phases and elements may have used any of our builds. Put on one zero, their energies agreed within 0.13 meV per atom in nine of ten, but about one magnetic run in fifty ended in another state."}, "notes": ["The moments are spins alone, and a site's is that within a sphere whose radius is about 0.4 of its atom's shortest bond.", "The values with spin–orbit coupling rest on a further run, with no atom moved and the spins started along c. All the others leave it out.", "Moments that are too large can reverse the polarisation's sign, as they do in iron.", "r²SCAN puts the magnetic metals Cr, Fe and Co too low in energy beside many of their compounds, so one that has been made can seem unstable, most of all where that element is among its competing phases.", "In our tests r²SCAN made most magnetic metals' net moments too large, a few by over half. A weak moment can be several times too large, and even a large one may not be real."], "caution": "Some of these results are doubtful; see the notes after them.", "structure": {"cell": {"a": 5.466, "c": 4.493}, "sites": [["Co", "2c", "1/3", "2/3", 0.25], ["Pt", "6h", 0.8317, 0.6634, 0.25]], "relaxed_in": "r²SCAN", "starting_structure": "a calculated one from the Open Quantum Materials Database"}, "values": {"magnetic_order": "ferromagnetic", "kind_of_order_is_decided_in_this_method": false, "net_moment_μB_per_formula_unit": 3.25, "magnetisation_T": 0.65, "site_moments_μB": {"Co": 2.3, "Pt": 0.36}, "spin_polarisation_at_fermi_level_percent": -27, "with_spin_orbit": {"sizes_of_spin_moments_μB": {"Co": 2.28, "Pt": 0.33}, "net_spin_moment_μB_per_formula_unit": 3.13}, "without_it_on_the_same_k_points": {"sizes_of_spin_moments_μB": {"Co": 2.29, "Pt": 0.35}, "net_spin_moment_μB_per_formula_unit": 3.21}, "list_of_orders_from_another_structure_or_filling": [{"order": "spins opposed in 2/3 of the Co–Co pairs at 3.87 Å, 2/3 at 5.46 Å and none at 6.70 Å", "energy_meV_per_magnetic_atom": -9.4}, {"order": "spins opposed in half of the Co–Co pairs at 3.87 Å, 2/3 at 5.46 Å and half at 6.70 Å", "energy_meV_per_magnetic_atom": -6.1}, {"order": "spins opposed in 1/3 of the Co–Co pairs at 3.87 Å, 2/3 at 5.46 Å and all at 6.70 Å", "energy_meV_per_magnetic_atom": -3.1}, {"order": "parallel spins", "energy_meV_per_magnetic_atom": 0}, {"order": "spins opposed in all of the Co–Co pairs at 3.87 Å, none at 5.46 Å and all at 6.70 Å", "energy_meV_per_magnetic_atom": 189}]}, "measured": ["Measured on CoPt3 (Pm-3m): ordered moment 1.64 μB (for Co, polarized neutron diffraction).", "Measured on CoPt3 (L1_2 ordered, Pm-3m): ordered moment 0.26 μB (for Pt, bulk, chemically ordered, polarized neutron scattering).", "Measured on CoPt3 (Cu3Au type, Pm-3m): ordered moment 1.64 μB (for Co, atomically ordered).", "Measured on CoPt3 (Pm-3m): saturation magnetisation 0.377 T.", "Measured on Co0.25Pt0.75 (Pm-3m): saturation moment per atom 0.61 μB."], "ground_state": {"method": "r²SCAN", "program": "dft", "energy_above_hull_meV_per_atom": 83}, "notes_on_the_results": {"notes": ["By their coarse meshes of k-points, the list's energies can be several meV off.", "The runs in the list of orders had another structure, spin state or filling of the orbitals than the ground state, so their energies don't measure the coupling of its spins.", "The polarisation is averaged over about 0.1 eV, and is negative since it favours the minority spin.", "The crystal lies 83 meV per atom above another structure of this formula, a measured one (COD 1524398) in space group Pm-3m.", "The magnetic order is undecided, since the lowest states are too close to rank with confidence. One of them has opposed spins and no net moment, and the values are for another.", "This is the lowest state found from nine collinear starts. The list's distances and energies, per Co, are from rougher runs with fewer k-points, on the structure to which parallel spins first relaxed. With the two compared states relaxed and with the full k-points, the best other state lies 0.8 meV per Co higher. The list leaves out further states, from +2.3 up.", "Parallel spins gain 21 meV per Co by a distortion that changes the crystal's symmetry, to which an opposed order led, and the comparison allows for that.", "A distortion to a lower symmetry strains the crystal by up to 0.3% and shifts atoms by up to 0.02 Å, which is averaged out in the structure that is given."]}}